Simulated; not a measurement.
{"formula": "BiCdI", "space_group": "P2_1/m", "property": "orbital make-up of the electronic states", "method": {"name": "r²SCAN+rVV10, with Löwdin's projections of the states", "program": "our DFT code", "known_error": "In our tests on 61 crystals, our DFT code and VASP agreed within 0.05 eV on a centre and 1 point on a share nine times in ten, but another choice of orbitals often changes a share by 10 to 60% of itself, and typically moves a centre by 0.1 eV, or by 0.3 for an early metal's d and 0.7 for a metal's p."}, "notes": ["Our DFT code projects the states on free atoms' orbitals, made orthogonal by Löwdin's method, and our own script averages over energy, so counts and shares are approximate.", "A shell's centre is the mean energy of the middle 80% of its filled states, over all its element's atoms, and its marks are the means around their 10% and 90% points. Its count includes its share of the bonds, so a formally empty shell has one too.", "In our tests against measurement (in arXiv:1505.05245 and arXiv:2007.11150), r²SCAN put the d states of Zn and Cd 1.6 to 3.2 eV too high.", "Energies are from the valence-band top, and states are counted down to −17 eV. A shell may have gaps between its marks, so its centre is a mean and needn't be a level. Weight in a distant band can pull a mark far out, and the centre too.", "The shares of the highest filled and the lowest empty state are means over any states that are degenerate with them. Those within 0.3 eV can differ, since a flatter band nearby can outweigh that state.", "The rest of the states lies in shells that aren't named, such as most elements' outer s, or in no orbital, as between the atoms. Most metals' empty p shells aren't projected on, so their neighbours' counts and shares take in part of that weight.", "These states are calculated without spin–orbit coupling, which would split Bi 6p and I 5p, and could mix or swap the make-up of the band edges.", "The remaining notes are on the crystal's structure and ground state.", "The ground state's two gaps alone don't show whether spin–orbit coupling has inverted the bands.", "Without spin–orbit coupling, the gap in r²SCAN+rVV10 of a compound of Pb, Bi or Po can be far wider than the real one, as it is in PbTe and Bi₂Te₃.", "With spin–orbit coupling a gap in r²SCAN+rVV10 is usually too narrow, unless the bands are inverted, so it needn't be nearer the real one than the gap without."], "structure": {"cell": {"a": 5.231, "b": 4.407, "c": 9.543, "beta": 103.4}, "sites": [["Bi", "2e", 0.1991, 0.25, 0.0526], ["Cd", "2e", 0.0378, 0.25, 0.3138], ["I", "2e", 0.3125, 0.25, 0.6252]], "relaxed_in": "r²SCAN+rVV10", "starting_structure": "a calculated one from the Alexandria database"}, "values": {"filled_shells": {"Bi 6s": {"electrons_per_atom": 1.9, "centre_eV": -10.29, "lower_mark_eV": -11.9, "upper_mark_eV": -6.7}, "Bi 6p": {"electrons_per_atom": 3.4, "centre_eV": -1.83, "lower_mark_eV": -5.3, "upper_mark_eV": -0.7}, "Cd 4d": {"electrons_per_atom": 10.0, "centre_eV": -8.88, "lower_mark_eV": -9.1, "upper_mark_eV": -8.7}, "I 5p": {"electrons_per_atom": 5.6, "centre_eV": -3.39, "lower_mark_eV": -5.0, "upper_mark_eV": -1.8}}, "shares_within_0.3_eV_of_the_valence_band_top_percent": {"Bi 6p": 46, "I 5p": 20, "Bi 6s": 6, "the rest": 27}, "shares_within_0.3_eV_of_the_conduction_band_bottom_percent": {"Bi 6p": 57, "Bi 6s": 7, "I 5p": 6, "the rest": 29}, "shares_of_the_highest_filled_state_percent": {"Bi 6p": 43, "I 5p": 22, "Bi 6s": 6, "the rest": 28}, "shares_of_the_lowest_empty_state_percent": {"Bi 6p": 57, "Bi 6s": 9, "I 5p": 5, "the rest": 29}}, "ground_state": {"method": "r²SCAN+rVV10", "program": "our DFT code", "energy_above_hull_meV_per_atom": 41, "magnetic_order": "none"}, "run_times": {"this_property": ["Our DFT code, r²SCAN+rVV10 single point with density of states (6 atoms, 90 k-points, 858-point k-mesh for the density of states): 26 s on 16 vCPUs (Intel Xeon)."]}}